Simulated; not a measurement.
{"formula": "SiO2", "space_group": "P3_221", "property": "point defect", "of": {"defect": "As on O's site"}, "method": {"name": "DD-RSH-CAM supercell at one k-point, with the atoms relaxed from where r²SCAN left them after a search in PBEsol, and corrected for its size, with r²SCAN's changes of energy in a larger supercell of 162 atoms", "program": "VASP 6.6.1, with our DFT code for the band gap and the permittivities, and pydefect 0.10.1 for the correction", "known_error": "This sort of defect wasn't checked systematically, but donors' levels deeper than 0.1 eV were 0.4 eV from measured ones on average, and anion vacancies' 0.2 eV; those tests had no larger supercell and no relaxation in the hybrid. This method failed a later check on impurities of many sorts, though it would have passed without the cases in Ge. It missed 6 of 24 measured levels, and we allowed at most a fifth. With each missed one put at a band edge, it was off by 19% of the gap on average, and a guess of mid-gap by 28%. That leaves out 82 more, which it hadn't settled or hadn't been run for. Of the 17 in hosts other than Ge it missed 3, and was off by 14%, against that guess's 25%."}, "notes": ["Charges from +3 to −1 were calculated, in a supercell of 72 atoms whose images lie 9.8 Å apart. There, at one mean-value k-point, away from Γ, VASP relaxed 27 defect structures with PBEsol, and then, with r²SCAN, the best at each charge that the defect held. A relaxation stops, often at its first step in the second functional, once it is predicted to gain under 4 meV more in the first or 8 meV in the second, and that gain is counted. One that runs out of steps may have up to 50 meV left. The size correction (after Kumagai and Oba) uses a static permittivity of 4.4 to 4.6 by axis.", "The remaining notes are on the crystal's structure and ground state.", "The gap in r²SCAN is typically 20 to 30% too narrow, by our tests."], "caution": "Some of these results are doubtful; see the notes after them.", "structure": {"cell": {"a": 4.923, "c": 5.418}, "sites": [["Si", "3a", 0.4693, 0, "2/3"], ["O", "6c", 0.1448, 0.7315, 0.5483]], "relaxed_in": "r²SCAN", "starting_structure": "a measured one from the Crystallography Open Database"}, "values": {"stable_charges": null, "transition_levels": null}, "ground_state": {"method": "r²SCAN", "program": "our DFT code", "energy_above_hull_meV_per_atom": 0, "magnetic_order": "none"}, "notes_on_the_results": {"notes": ["VASP then relaxed the perfect cell and five of the defect's structures in DD-RSH-CAM, on the same lattice. The perfect cell's atoms moved by up to 0.12 Å, which gained 1.12 eV, and the defect's structures were given the same moves beforehand. The valence-band top is the perfect cell's highest level, moved by r²SCAN's step from its k-point to the true top. The gap of 10.94 eV is DD-RSH-CAM's by our DFT code on r²SCAN's structure, plus the 0.09 eV by which relaxing widened it at the cell's k-point. DD-RSH-CAM's share of exact exchange falls from 100% at short range to 42% at long range, which is the inverse of the crystal's electronic permittivity, and is half way between at 0.3 Å.", "With r²SCAN, VASP also relaxed the states that are stable or nearly so in a larger supercell, of 162 atoms whose images lie 13.8 Å apart, and corrected them likewise. That changed their energies by +0.53 eV at +3, +0.26 eV at +2, +0.09 eV at +1, −0.15 eV at 0 and −0.21 eV at −1. DD-RSH-CAM wasn't run in that cell, and its energies at those charges are given the same changes. A still larger cell might move a level by up to as much again, either way.", "Its levels in DD-RSH-CAM aren't settled, since not every run finished soundly.", "Counting from the valence-band top, the study from r²SCAN's energies, in HSE06's gap of 7.8 eV, has (+3/+2) at 1.07 eV; (+2/+1) at 2.19 eV; (+1/0) at 2.47 eV; (0/−1) at 5.16 eV. That puts (+3/+2) 6.71 eV, (+2/+1) 5.59 eV, (+1/0) 5.31 eV and (0/−1) 2.62 eV below HSE06's conduction-band bottom.", "These further numbers aren't settled. States at a charge of +3, +2 and +1 aren't counted, since in the hybrid even the atoms far from the defect moved a long way. If they are counted, then by DD-RSH-CAM's own states, at +3, +2, +1, 0 and −1, (+3/+2) lies 3.09 eV above the valence-band top, (+2/+1) lies 4.24 eV above the valence-band top, (+1/0) lies 4.46 eV above the valence-band top and (0/−1) lies 3.70 eV below the conduction-band bottom.", "The functionals r²SCAN and HSE06 agree that this defect can turn positive (a donor level) or negative (an acceptor level), and that it is stable at a charge of +3, +2, +1, 0 and −1. A level counts here however deep it is, and needn't dope the crystal. Further charges may be stable in each. The defect has no settled list of charges in DD-RSH-CAM. Of the levels that can be compared, (+3/+2) differs most: r²SCAN and HSE06 put it 14% and 15% of the way up their gaps, and differ by 1% of the gap. Levels that aren't settled in DD-RSH-CAM are left out of this comparison, and the functionals may differ more on those. These results aren't independent: each hybrid starts from r²SCAN's structures and spins and tries no other charge, and r²SCAN takes HSE06's band edges."]}, "run_times": {"this_property": ["Our DFT code, r²SCAN DFPT permittivity and Born charges with their ground state (9 atoms, 5×5×5 k-mesh, further k-points of its own for the field's response): 7 s on 4 vCPUs (AMD EPYC 9R45).", "Our DFT code, RPA@r²SCAN dielectric matrix at one q-point with its ground state (9 atoms, 9 k-points, 1,021 empty bands, 150 eV screening cutoff): 10 s on 16 vCPUs (AMD EPYC).", "Our DFT code, DD-RSH-CAM single point (9 atoms, 4×4×4 k-mesh): 12 s on 16 vCPUs (AMD EPYC).", "Our DFT code, DD-RSH-CAM's screened stand-in single point with band energies (9 atoms, 4×4×4 k-mesh, bands at 3 k-points): 17 s on 16 vCPUs (AMD EPYC).", "Our DFT code, r²SCAN single point (9 atoms, 5×5×5 k-mesh): 3 s on 4 vCPUs (AMD EPYC).", "Our DFT code, HSE06 single point with band energies (9 atoms, 4×4×4 k-mesh, bands at 3 k-points): 11 s on 16 vCPUs (AMD EPYC).", "Our DFT code, r²SCAN single point with band energies (9 atoms, 180 k-points, bands at 4 k-points): 4 s on 4 vCPUs (AMD EPYC).", "Our DFT code, r²SCAN DFPT Γ-point phonons, permittivity and Born charges with their ground state (9 atoms, 5×5×5 k-mesh, further k-points of its own for the field's response): 11 s on 16 vCPUs (AMD EPYC).", "pydefect, finite-size charge corrections, 35 runs: 2 to 3 s each on 4 vCPUs, summing to 93 s.", "Its runs, timed or not, include those on the perfect crystal, and the semilocal search for the defect's structures."]}}